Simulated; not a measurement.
{"formula": "Pb2MgTeO6", "space_group": "Fm-3m", "property": "elastic stiffness", "method": {"name": "r²SCAN, from the stresses under strains of about 1% with the atoms relaxed, at 0 K", "program": "dft", "known_error": "In our tests of r²SCAN on semiconductors and insulators without moments, the bulk modulus was typically 6% from the measured one (167 crystals), and the shear modulus 4%, mostly too high (57)."}, "notes": ["The constants are the independent ones, in Voigt's notation.", "The first three moduli are a polycrystal's, as Hill's means of Reuss's and Voigt's bounds, and they give the sound speeds and the Debye temperature. The hydrostatic bulk modulus is a single crystal's, in the limit of zero pressure. The minimum conductivity is Cahill's estimate of what vibrations alone would carry in the same solid fully disordered, at high temperature, and isn't the crystal's.", "An elastically stable crystal can still have unstable vibrations.", "The values leave out spin–orbit coupling.", "The remaining notes are on the crystal's structure and ground state.", "The gap in r²SCAN is typically 20 to 30% too narrow, by our tests.", "With spin–orbit coupling a gap in r²SCAN is usually too narrow, so it needn't be nearer the real one than the gap without."], "structure": {"cell": {"a": 7.985}, "sites": [["Pb", "8c", 0.25, 0.25, 0.25], ["Mg", "4a", 0, 0, 0], ["Te", "4b", 0.5, 0.5, 0.5], ["O", "24e", 0.2595, 0, 0]], "relaxed_in": "r²SCAN", "starting_structure": "a measured one from the Crystallography Open Database"}, "values": {"bulk_modulus_GPa": 136, "shear_modulus_GPa": 71.7, "young_modulus_GPa": 183, "poisson_ratio": 0.28, "elastically_stable": true, "elastic_constants_GPa": {"C11": 223, "C12": 93.0, "C44": 76.7}, "density_g_per_cm3": 8.64, "hydrostatic_bulk_modulus_GPa": 136, "bulk_modulus_bounds_GPa": [136, 136], "shear_modulus_bounds_GPa": [71.4, 71.9], "universal_anisotropy_index": 0.04, "bulk_over_shear_modulus": 1.9, "young_moduli_along_x_y_z_GPa": [168, 168, 168], "linear_compressibilities_along_x_y_z_per_TPa": [2.45, 2.45, 2.45], "longitudinal_sound_speed_km_per_s": 5.18, "transverse_sound_speed_km_per_s": 2.88, "mean_sound_speed_km_per_s": 3.21, "debye_temperature_K": 409, "minimum_lattice_thermal_conductivity_W_per_m_K": 1.1}, "ground_state": {"method": "r²SCAN", "program": "dft", "energy_above_hull_meV_per_atom": 6, "magnetic_order": "none"}, "run_times": {"this_property": ["r²SCAN relaxation in a fixed cell for the elastic constants, 3 runs (10 atoms, 5×5×5 k-mesh): from 3 s (1 step) to 16 s (5 steps) on 4 vCPUs (AMD EPYC), summing to 34 s."]}}